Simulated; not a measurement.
{"material": "amorphous InGaZnO₄", "defect": "Se in place of In", "method": "These results are calculated by density functional theory, in the hybrid HSE06 unless a key names another functional. The film is modelled by 6 periodic cells, with no surface, which were chosen from 8 for a low energy and a wide gap. First the learned potential PET-MAD-S 1.6 quenched them from the melt at about 60 K/ps, with springs to keep hot anions from pairing. r²SCAN then aged each by keeping whichever of over 100 local disturbances lowered it, and r²SCAN+rVV10 relaxed it to zero stress. Plain r²SCAN then relaxed its atoms once more. Each site is a random In atom of a cell. The film only relaxes about the defect, and isn't melted or annealed with it, so an impurity that was there during growth may be bonded otherwise. Our plane-wave PAW DFT code relaxed each charge at fixed volume and spin, first in r²SCAN (500 eV) from distorted starts and from the neighbouring charges' structures, and then in HSE06 (450 eV) from the best of those, at the k-point (¼, ¼, ¼), with Γ too for the band edges. Spin–orbit coupling and zero-point motion are left out. Charged cells have Kumagai and Oba's correction, and vertical levels that of Gake et al., both in our own code, with the film's dielectric constants from perturbation theory in r²SCAN, at Γ in one to three of its cells.", "known_error": "In our tests, mostly on vacancies, H and main-group guests in oxides and nitrides, a site's thermodynamic level in HSE06 moved by 0.05 eV in VASP at the same structures (root mean square), by 0.2 in a cell four times as large, and by 0.2 with 60% more starts, which moved a mean of six sites by 0.1. Most hardly moved, and a few by 1 eV or more. Those starts moved HSE06's vertical levels by 0.4 eV, and formation energies in both HSE06 and r²SCAN by 0.2, apart from two sites in Si₃N₄. Where we compared them, HSE06's gaps of such cells lay from about 1.5 eV under measured ones (SiO₂ and AlN) to about 1 over (Nb₂O₅), so whether a level near an edge is in a real film's gap isn't settled.", "check_against_measurements": "In HSE06, eleven vertical levels in amorphous oxides were 0.9 eV from measured absorption, photoemission and detrapping energies (root mean square), which misses our bar of 0.6, though an absorption also has the attraction that these leave out. The error in a change was 1.2 eV, against 2.1 for predicting none. HSE06's thermodynamic levels in two silicate glasses failed against redox potentials in melts: under 80% of pairs were in order, and changes were worse than predicting none. A melt compensates each charge and these cells don't, and the errors follow the defect's charge, by about 1 eV for each unit.", "definitions": "A level is the Fermi level at which two relaxed charges are equal in energy, whatever barrier lies between them. A vertical level keeps the atoms of its first charge, and has no attraction between electron and hole. Each method's edges are its own highest filled and lowest empty levels of the same cell with nothing added. They can be tail states, and they and the film's own traps can lie on the miscoordinated atoms that a fast quench leaves. U is the level at which a charge gains an electron less that at which it loses one. It is given only at sites where every carrier is on or beside the defect, and the spin on the Se changes in both steps with no bond between anions made or broken, so its mean needn't be the difference of the mean levels. A carrier counts as spread if under about half of it lies in a sphere of 15 atoms' volume. So small a cell can't hold a shallow, hydrogen-like state. A state with no unpaired electron is spin-restricted. Each method has its own state of each charge, which is the lowest that it found, except that one with a spread carrier has to be 0.7 eV lower to count, and one with a carrier trapped elsewhere 0.5 eV. Charges that weren't tried can be lower, as the film itself can trap further carriers. A bond is any contact within 0.45 Å of the covalent radii's sum that no third atom bridges at over 80°. Formation energies have the Fermi level at the method's own valence edge, and exchange atoms with trigonal Se and tetragonal In. They leave out what the glass itself gained, where undoing the defect shows a gain. If the Se held all the change, its formal valence would be the charge plus 3. An atom's spin or share is that in its Voronoi cell.", "charges_tried": ["+3", "+2", "+1", "0"], "site": "5 of 6", "place_angstrom": [9.82, 7.12, 0.9], "bonds_of_the_In_that_was_there_in_r2scan": "O at 2.09, O at 2.11, O at 2.14, O at 2.15, O at 2.17 Å", "the_host_cells_atoms_by_number_of_bonds_in_r2scan": {"Ga": {"4": 8, "5": 6, "6": 1}, "In": {"5": 9, "6": 6}, "O": {"3": 26, "4": 33, "5": 1}, "Zn": {"4": 9, "5": 6}}, "structure_before_relaxing_made_from_the_r2scan_host": {"lattice_angstrom": [[10.6, -0.059, 0.395], [-0.066, 11.175, 0.141], [0.393, 0.138, 10.858]], "positions_angstrom": {"Ga1": [1.38, 1.58, 4.5], "Ga2": [7.53, 7.0, 7.79], "Ga3": [9.62, 3.79, 11.62], "Ga4": [6.83, 8.03, 1.94], "Ga5": [9.24, 5.79, 5.77], "Ga6": [1.79, 3.6, 10.09], "Ga7": [7.7, 9.01, 9.91], "Ga8": [8.9, 9.95, 2.84], "Ga9": [10.63, 9.94, 10.48], "Ga10": [6.16, 10.02, 4.34], "Ga11": [10.18, 0.3, 7.82], "Ga12": [4.55, 5.73, 8.02], "Ga13": [0.6, 0.94, 1.08], "Ga14": [3.79, 7.86, 2.95], "Ga15": [2.96, 10.73, 3.1], "In16": [4.74, 8.88, 8.29], "In17": [4.04, 1.18, 6.01], "In18": [5.61, 6.95, 5.17], "In19": [6.97, 5.19, 2.85], "In20": [2.23, 6.42, 6.03], "In21": [8.05, 1.34, 9.71], "In22": [6.56, 4.03, 5.97], "In23": [4.73, 2.64, 8.94], "In24": [10.04, 5.07, 8.82], "In25": [2.7, 0.05, 8.93], "In26": [8.59, 1.82, 3.44], "In27": [10.65, 8.45, 7.77], "In28": [0.81, 7.82, 3.64], "In29": [0.23, 4.5, 3.02], "O30": [0.6, 2.84, 11.37], "O31": [8.21, 6.08, 9.19], "O32": [2.21, 4.14, 2.46], "O33": [0.51, 6.43, 2.05], "O34": [2.48, 11.25, 4.87], "O35": [0.88, 3.6, 8.49], "O36": [1.32, 8.24, 10.39], "O37": [10.33, 5.34, 10.89], "O38": [8.12, 6.76, 2.06], "O39": [5.58, 7.15, 3.04], "O40": [2.74, 2.77, 5.14], "O41": [0.54, 1.57, 6.31], "O42": [2.83, 6.67, 3.99], "O43": [5.39, 4.55, 9.18], "O44": [3.86, 10.44, 7.25], "O45": [8.47, 1.33, 7.61], "O46": [1.84, 1.09, 2.49], "O47": [6.68, 8.7, 5.5], "O48": [3.15, 2.37, 10.46], "O49": [8.86, 3.96, 2.55], "O50": [7.97, 11.05, 4.67], "O51": [1.2, -0.35, -0.07], "O52": [6.78, 8.56, 8.34], "O53": [3.13, 1.77, 7.86], "O54": [9.65, 8.81, 4.06], "O55": [5.58, 0.54, 4.77], "O56": [8.51, 3.34, 10.25], "O57": [6.19, 5.92, 7.02], "O58": [2.16, 9.14, 2.52], "O59": [5.65, 2.38, 6.96], "O60": [4.06, 10.01, 10.06], "O61": [4.07, 7.58, 6.56], "O62": [4.29, 9.35, 4.07], "O63": [10.51, 2.56, 4.36], "O64": [3.48, 7.29, 1.2], "O65": [7.12, 10.67, 10.28], "O66": [7.86, 2.65, 5.19], "O67": [10.95, 5.73, 5.14], "O68": [5.98, 4.92, 0.96], "O69": [9.68, 0.44, 2.34], "O70": [9.35, 9.18, 1.2], "O71": [4.34, 11.2, 1.99], "O72": [1.4, 8.38, 5.66], "O73": [4.21, 7.08, 9.25], "O74": [0.95, 6.62, 7.83], "O75": [9.0, 7.33, 6.73], "O76": [7.11, 1.85, 1.99], "O77": [5.32, 4.84, 4.45], "O78": [6.61, 8.07, 11.09], "O79": [1.01, 10.21, 8.31], "O80": [9.51, 10.02, 7.08], "O81": [9.87, 11.61, 9.85], "O82": [7.02, 9.69, 2.68], "O83": [9.47, 8.56, 9.65], "O84": [2.6, 5.19, 10.42], "O85": [4.55, 2.83, 2.53], "O86": [6.02, 1.85, 10.33], "O87": [9.13, 4.42, 7.02], "O88": [7.72, 5.6, 4.8], "O89": [3.25, 4.88, 7.04], "Zn90": [2.38, 8.95, 0.52], "Zn91": [7.26, 0.97, 6.08], "Zn92": [7.14, 4.77, 10.0], "Zn93": [3.66, 4.05, 3.83], "Zn94": [3.07, 9.4, 5.75], "Zn95": [8.57, 9.28, 5.63], "Zn96": [1.99, 3.18, 6.99], "Zn97": [5.28, 6.62, 10.97], "Zn98": [5.12, -0.26, 0.12], "Zn99": [5.55, 1.21, 2.92], "Zn100": [2.28, 5.76, 1.36], "Zn101": [5.82, 2.95, 1.01], "Zn102": [2.97, 2.49, 1.53], "Zn103": [9.54, 2.65, 6.36], "Zn104": [2.14, 6.77, 9.43], "Se105": [9.82, 7.12, 0.9]}}, "gap_in_hse06_ev": 2.5, "gap_in_r2scan_ev": 1.34, "levels": [{"charges": "+3/+2", "above_valence_edge_in_hse06_ev": 1.2, "below_conduction_edge_in_hse06_ev": 1.3, "above_valence_edge_in_r2scan_ev": 0.17}, {"charges": "+2/+1", "above_valence_edge_in_hse06_ev": 0.63, "below_conduction_edge_in_hse06_ev": 1.88, "above_valence_edge_in_r2scan_ev": -0.1}, {"charges": "+1/0", "above_valence_edge_in_hse06_ev": 3.44, "below_conduction_edge_in_hse06_ev": -0.94, "above_valence_edge_in_r2scan_ev": 2.38, "notes_on_hse06": ["Here it lies above the conduction edge, so charge 0 is at best metastable."]}, {"charges": "+3/+1", "above_valence_edge_in_hse06_ev": 0.91, "below_conduction_edge_in_hse06_ev": 1.59, "above_valence_edge_in_r2scan_ev": 0.04}], "vertical_levels": [{"from_charge": "+2", "to_charge": "+3", "above_valence_edge_in_hse06_ev": -0.48, "below_conduction_edge_in_hse06_ev": 2.98, "notes_on_hse06": ["Here it lies within the valence band."]}, {"from_charge": "+2", "to_charge": "+1", "above_valence_edge_in_hse06_ev": 1.87, "below_conduction_edge_in_hse06_ev": 0.63}, {"from_charge": "+1", "to_charge": "+2", "above_valence_edge_in_hse06_ev": -0.46, "below_conduction_edge_in_hse06_ev": 2.97, "notes_on_hse06": ["Here it lies within the valence band."]}, {"from_charge": "0", "to_charge": "+1", "above_valence_edge_in_hse06_ev": 1.0, "below_conduction_edge_in_hse06_ev": 1.5}], "u_by_charge_in_hse06_ev": {"+2": -0.57, "+1": 2.81}, "states_in_hse06": [{"charge": "+3", "unpaired_electrons": 0, "lowest_of_the_charges_tried_at_fermi_levels": "below 0.91 eV", "formation_energy_in_r2scan_ev": 2.39, "correction_included_in_hse06_ev": 0.9, "bonds_of_the_added_Se": "O at 1.70, O at 1.74, O at 1.77, O at 1.77, O at 1.79 Å", "other_minima": [{"uncorrected_energy_over_this_in_hse06_ev": 1.29, "unpaired_electrons": 2, "carriers": "some trapped elsewhere in the film"}], "unpaired_electrons_tried_in_either_method": [0, 2], "starts": {"HSE06": 2, "r²SCAN": 13}, "largest_force_ev_per_angstrom": 0.015, "relaxed_positions_of_atoms_that_moved_over_0.15_angstrom": {"Ga3": [9.73, 3.93, 11.66], "Ga4": [6.92, 7.87, 1.92], "Ga8": [8.85, 10.01, 3.01], "Ga11": [10.07, 0.39, 7.73], "In18": [5.78, 6.92, 5.13], "In19": [6.86, 4.73, 2.92], "In28": [0.87, 7.95, 3.72], "In29": [0.22, 4.44, 3.17], "O33": [0.36, 6.63, 1.99], "O36": [1.14, 7.86, 10.58], "O37": [10.32, 5.72, 11.04], "O38": [8.43, 6.74, 1.81], "O49": [9.02, 4.03, 2.57], "O50": [8.02, 11.08, 4.5], "O56": [8.66, 3.43, 10.28], "O65": [7.2, 10.74, 10.41], "O67": [10.88, 5.84, 5.05], "O69": [9.46, 0.41, 2.06], "O70": [9.62, 8.83, 1.29], "O71": [4.44, 11.27, 2.08], "O76": [6.94, 2.53, 2.42], "O79": [1.21, 9.85, 8.52], "O80": [9.71, 10.06, 6.95], "O82": [7.07, 9.54, 2.63], "O83": [9.4, 8.7, 9.59], "O85": [4.37, 2.91, 2.46], "Zn99": [5.45, 1.42, 3.05], "Zn101": [5.59, 3.01, 0.95], "Zn102": [2.78, 2.48, 1.56], "Zn104": [2.12, 6.59, 9.37], "Se105": [9.98, 7.11, 1.11]}}, {"charge": "+2", "unpaired_electrons": 1, "carriers": "on or beside the defect", "formation_energy_in_r2scan_ev": 2.55, "correction_included_in_hse06_ev": 0.41, "bonds_of_the_added_Se": "O at 1.73, O at 1.79, O at 1.80, O at 2.00, O at 2.13 Å", "atoms_with_most_spin": [{"atom": "Se105", "spin": 0.22}, {"atom": "O37", "spin": 0.22, "from_the_added_atom_angstrom": 2.1, "bonds": "Ga at 1.87, Se at 2.13, In at 2.18 Å"}, {"atom": "O36", "spin": 0.2, "from_the_added_atom_angstrom": 2.0, "bonds": "Zn at 1.97, Se at 2.00, Zn at 2.02, Ga at 2.28 Å"}, {"atom": "O38", "spin": 0.15, "from_the_added_atom_angstrom": 1.8, "bonds": "Se at 1.79, Ga at 1.87 Å"}], "other_minima": [{"uncorrected_energy_over_this_in_hse06_ev": 0.29, "unpaired_electrons": 1}], "unpaired_electrons_tried_in_either_method": [1], "starts": {"HSE06": 2, "r²SCAN": 13}, "largest_force_ev_per_angstrom": 0.039, "relaxed_positions_of_atoms_that_moved_over_0.15_angstrom": {"Ga4": [6.89, 7.88, 1.94], "Ga8": [8.85, 10.01, 2.97], "In19": [6.89, 4.76, 2.9], "O32": [2.08, 4.23, 2.47], "O33": [0.36, 6.71, 1.87], "O36": [1.23, 8.1, 10.46], "O38": [8.4, 6.78, 1.95], "O49": [9.01, 4.0, 2.55], "O50": [7.99, 11.08, 4.51], "O67": [10.85, 5.86, 4.97], "O69": [9.46, 0.45, 2.1], "O70": [9.61, 8.96, 1.35], "O76": [6.91, 2.55, 2.49], "O85": [4.33, 2.89, 2.46], "Zn99": [5.42, 1.42, 3.07], "Zn101": [5.61, 2.99, 0.97], "Zn102": [2.75, 2.49, 1.54], "Se105": [9.88, 7.21, 1.04]}}, {"charge": "+1", "unpaired_electrons": 0, "carriers": "on or beside the defect", "lowest_of_the_charges_tried_at_fermi_levels": "above 0.91 eV", "formation_energy_in_r2scan_ev": 2.46, "correction_included_in_hse06_ev": 0.1, "bonds_of_the_added_Se": "O at 1.75, O at 1.76, O at 1.77 Å", "unpaired_electrons_tried_in_either_method": [0, 2], "starts": {"HSE06": 2, "r²SCAN": 20}, "largest_force_ev_per_angstrom": 0.035, "relaxed_positions_of_atoms_that_moved_over_0.15_angstrom": {"Ga4": [6.84, 7.89, 2.0], "Ga6": [1.67, 3.72, 10.06], "Ga8": [8.83, 10.0, 3.0], "Ga9": [10.72, 9.84, 10.4], "In19": [6.9, 4.76, 2.91], "O32": [2.07, 4.27, 2.42], "O33": [0.33, 6.74, 1.86], "O37": [10.6, 5.04, 10.82], "O38": [8.35, 6.82, 2.15], "O56": [8.37, 3.18, 10.47], "O67": [10.82, 5.84, 4.95], "O69": [9.46, 0.43, 2.14], "O70": [9.56, 8.96, 1.38], "O71": [4.43, 11.23, 2.11], "O76": [6.89, 2.53, 2.52], "O78": [6.74, 7.95, 11.12], "O85": [4.31, 2.89, 2.42], "Zn99": [5.38, 1.43, 3.08], "Zn101": [5.64, 2.95, 0.96], "Zn102": [2.71, 2.53, 1.48], "Se105": [9.73, 7.23, 1.11]}}, {"charge": "0", "unpaired_electrons": 1, "carriers": "on or beside the defect", "formation_energy_in_r2scan_ev": 4.84, "bonds_of_the_added_Se": "O at 1.79, O at 1.80 Å", "atoms_with_most_spin": [{"atom": "Se105", "spin": 0.59}, {"atom": "O33", "spin": 0.14, "from_the_added_atom_angstrom": 2.5, "bonds": "Zn at 1.97, In at 2.06, In at 2.11 Å"}], "unpaired_electrons_tried_in_either_method": [1], "starts": {"HSE06": 1, "r²SCAN": 22}, "largest_force_ev_per_angstrom": 0.041, "relaxed_positions_of_atoms_that_moved_over_0.15_angstrom": {"Ga8": [8.77, 10.04, 2.97], "In18": [5.36, 6.9, 5.15], "O33": [0.61, 6.39, 2.21], "O37": [10.44, 5.23, 10.89], "O38": [8.21, 6.92, 2.09], "O42": [3.26, 6.52, 4.2], "O47": [6.6, 8.59, 5.43], "O80": [9.62, 10.05, 6.88], "O83": [9.43, 8.78, 9.47], "O88": [7.87, 5.49, 4.78], "Se105": [9.61, 7.36, 1.03]}}]}